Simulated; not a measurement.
{"formula": "Ta4AlC3", "space_group": "P6_3/mmc", "property": "relaxed structure and ground state", "method": {"name": "B3LYP", "program": "dft", "in_general": "The crystal is relaxed with density functional theory in a plane-wave PAW code, using B3LYP, a hybrid functional that was fitted to molecules, with a fifth of exact exchange, with spin. DFT starts from a learned potential's guess (PET-MAD or PET-OMat) where that lies near the starting structure, and from the starting structure too where the guess goes far. A few collinear magnetic orders are tried wherever a moment survives, and the relaxation keeps the starting symmetry unless such an order lowers it. All this is at 0 K, for perfectly ordered crystals, without zero-point energy, spin–orbit coupling, a Hubbard U or long-range dispersion forces. Here r²SCAN relaxes each crystal first and searches its magnetic orders. B3LYP then relaxes it again on a coarser k-mesh, and its energy is corrected to the usual mesh by the change that r²SCAN shows between the two. In HSE06, where we tested it, that leaves an error of about 2 meV per atom in an insulator, and up to 20 in a metal. Where both functionals give a crystal no moments and a gap of over 0.15 eV, and r²SCAN shows that the coarser mesh displaces its structure, that is corrected in the same way.", "caveats": ["Two forms have this group. This is α, of the Ti₄AlN₃ type, and β is calculated apart."]}, "notes": ["B3LYP began from r²SCAN's result, and ran on a coarser k-mesh. Its energy is corrected to the usual mesh by the change that r²SCAN shows between the two, which in a metal leaves it uncertain by 5 to 20 meV per atom."], "values": {"volume_Å3_per_atom": 13.03, "density_g_per_cm3": 12.53, "formation_energy_eV_per_atom": -0.627, "band_gap_eV": 0.0, "magnetic_order": "none"}, "structure": {"cell": {"a": 3.153, "c": 24.219}, "sites": [["Ta", "4e", 0, 0, 0.1575], ["Ta", "4f", "1/3", "2/3", 0.0555], ["Al", "2c", "1/3", "2/3", 0.25], ["C", "2a", 0, 0, 0], ["C", "4f", "1/3", "2/3", 0.6081]], "relaxed_in": "B3LYP", "starting_structure": "a measured one from the Crystallography Open Database", "before_relaxation": {"space_group": "P6_3/mmc", "cell": {"a": 3.112, "c": 24.111}, "sites": [["Ta", "4e", 0, 0, 0.158], ["Ta", "4f", "1/3", "2/3", 0.0548], ["Al", "2c", "1/3", "2/3", 0.25], ["C", "2a", 0, 0, 0], ["C", "4f", "1/3", "2/3", 0.6079]]}}, "measured": ["Measured at an unlisted temperature: a = 3.112 Å and c = 24.111 Å (Etzkorn et al., Inorganic Chemistry, 2007; COD 4307746). The relaxed volume is 3.1% larger. In the measured cell, the relaxed fractional coordinates put every atom within 0.02 Å of its measured place."], "notes_on_the_results": {"notes": ["Relaxed Ta₄AlC₃: space group P6_3/mmc, 16 atoms in the primitive cell, 13.03 Å³ per atom, 12.53 g/cm³", "Neighbours: Ta1 has 3 C at 2.18 Å, 3 Al at 2.89 Å and 9 Ta (3 at 3.07 and 6 at 3.15 Å). Ta2 has 6 C (3 at 2.22 and 3 at 2.26 Å) and 12 Ta (3 at 3.07, 6 at 3.15 and 3 at 3.25 Å) [TaC₆ octahedron]. Al has 6 Ta at 2.89 Å and 6 Al at 3.15 Å [anticuboctahedron]. C1 has 6 Ta at 2.26 Å. C2 has 6 Ta (3 at 2.18 and 3 at 2.22 Å).", "Formation energy: −0.627 eV per atom, from bcc Ta (space group Im-3m), fcc Al (space group Fm-3m) and graphite (space group P6_3/mmc).", "Magnetism: no moments. No lower state with moments came from a search in r²SCAN, or from a start with high spins in B3LYP.", "r²SCAN had relaxed the crystal to 12.78 Å³ per atom.", "Band gap (B3LYP): none, so it is a metal."]}, "run_times": {"this_calculation": ["r²SCAN single point, 7 runs (16 atoms): from 5 s (64 k-points) to 54 s (242 k-points, spin-polarised, light settings) on 4 vCPUs, summing to 2.5 min.", "r²SCAN relaxation (16 atoms, 288 k-points, 6 steps): 35 s on 16 vCPUs (AMD EPYC).", "B3LYP single point, 3 runs (16 atoms, 64 k-points): from 86 s to 1.8 min (both of those: spin-polarised) on 16 vCPUs, summing to 4.8 min.", "B3LYP relaxation (16 atoms, 64 k-points, 6 steps): 3.9 min on 16 vCPUs (Intel Xeon).", "Together these used 2.6 vCPU-hours."]}}